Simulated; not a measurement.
{"formula": "Fe2TaAl", "space_group": "Fm-3m", "property": "elastic stiffness", "method": {"name": "r²SCAN, from the stresses under strains of about 1% with the atoms relaxed, at 0 K", "program": "dft", "known_error": "In our tests of r²SCAN on semiconductors and insulators without moments, the bulk modulus was typically 6% from the measured one (167 crystals), and the shear modulus 4%, mostly too high (57)."}, "notes": ["The constants are the independent ones, in Voigt's notation.", "The first three moduli are a polycrystal's, as Hill's means of Reuss's and Voigt's bounds, and they give the sound speeds and the Debye temperature. The hydrostatic bulk modulus is a single crystal's, in the limit of zero pressure. The minimum conductivity is Cahill's estimate of what vibrations alone would carry in the same solid fully disordered, at high temperature, and isn't the crystal's.", "An elastically stable crystal can still have unstable vibrations.", "The values leave out spin–orbit coupling.", "The remaining notes are on the crystal's structure and ground state.", "In an intermetallic compound, boride, carbide or silicide of a transition metal, the gap in r²SCAN can be too wide as well as too narrow."], "structure": {"cell": {"a": 5.865}, "sites": [["Fe", "8c", 0.25, 0.25, 0.25], ["Ta", "4a", 0, 0, 0], ["Al", "4b", 0.5, 0.5, 0.5]], "relaxed_in": "r²SCAN", "starting_structure": "a calculated one from the Open Quantum Materials Database"}, "values": {"bulk_modulus_GPa": 239, "shear_modulus_GPa": 162, "young_modulus_GPa": 397, "poisson_ratio": 0.22, "elastically_stable": true, "elastic_constants_GPa": {"C11": 451, "C12": 133, "C44": 164}, "density_g_per_cm3": 10.5, "hydrostatic_bulk_modulus_GPa": 239, "bulk_modulus_bounds_GPa": [239, 239], "shear_modulus_bounds_GPa": [162, 162], "universal_anisotropy_index": 0.0, "bulk_over_shear_modulus": 1.48, "young_moduli_along_x_y_z_GPa": [390, 390, 390], "linear_compressibilities_along_x_y_z_per_TPa": [1.39, 1.39, 1.39], "longitudinal_sound_speed_km_per_s": 6.58, "transverse_sound_speed_km_per_s": 3.92, "mean_sound_speed_km_per_s": 4.34, "debye_temperature_K": 556, "minimum_lattice_thermal_conductivity_W_per_m_K": 1.5}, "ground_state": {"method": "r²SCAN", "program": "dft", "energy_above_hull_meV_per_atom": 0, "magnetic_order": "none"}, "run_times": {"this_property": ["r²SCAN relaxation in a fixed cell for the elastic constants, 2 runs (4 atoms, 1,024 k-points, 3 steps): 14 to 15 s each on 4 vCPUs (AMD EPYC)."]}}